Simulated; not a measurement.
{"formula": "La2Pd4PtGe3", "space_group": "P-4m2", "property": "optical response and colour of a metal", "method": {"name": "r²SCAN", "program": "dft", "known_error": "In our tests on 21 metals, its reflectance near 633 nm missed the measured one by 4 percentage points in the median, but by 19 to 28 in copper, TiN and AuAl₂, and in an earlier test by 38 in VN."}, "notes": ["The spectrum is that of independent particles, without local fields or spin–orbit coupling. The free electrons' damping isn't calculated, but taken as 0.1 eV. The transitions between bands are smeared by 0.1 eV, and their lifetimes, which would smooth peaks and dips, are left out.", "A reflectance is a flat surface's at normal incidence, and the colour is that of its mirror reflection in daylight. They and ε are means over polarisations. The film is free-standing and has that mean ε, and the sunlight is AM1.5G. The sphere is far smaller than the wavelength, and a value for a range is a mean over photon energy.", "r²SCAN misplaces the f levels of La, so the transitions from or to them are unreliable.", "The lowest plasmon is taken as the first energy at which ε₁ rises through zero with an ε₂ under 2, or under 5 if that zero is sharp. The strongest peak of energy loss can lie far higher. Over 8 eV ε₁ often grazes zero, so the plasmon can be many eV wide, and another zero could have counted. Its energy hasn't been tested against measurement."], "structure": {"cell": {"a": 4.293, "c": 10.617}, "sites": [["La", "2g", 0, 0.5, 0.2639], ["Pd", "1a", 0, 0, 0], ["Pd", "1b", 0.5, 0.5, 0], ["Pd", "2g", 0, 0.5, 0.6489], ["Pt", "1c", 0.5, 0.5, 0.5], ["Ge", "1d", 0, 0, 0.5], ["Ge", "2g", 0, 0.5, 0.878]], "relaxed_in": "r²SCAN", "starting_structure": "a calculated one from the Alexandria database"}, "values": {"unscreened_plasma_energy_of_free_electrons_eV": 4.58, "least_unscreened_plasma_energy_over_polarisations_eV": 2.84, "polarisation_of_plasmon_and_onset": "across c", "lowest_plasmon_eV": 13.03, "interband_onset_eV": null, "reflectance_percent": {"450 nm": 44, "550 nm": 53, "633 nm": 53, "650 nm": 54}, "permittivity_at_633_nm": {"ε1": -3.2, "ε2": 15}, "interband_ε2": {"0.5 eV": 73, "0.75 eV": 47, "1 eV": 29, "1.25 eV": 21, "1.5 eV": 16, "2 eV": 14, "3 eV": 8.1, "5 eV": 7.2}, "plasmonic_quality_−ε1/ε2_at_633_nm": 0.22, "colour_CIELAB": {"L*": 78, "a*": -2, "b*": 8, "C*": 8}, "sunlight_absorbed_by_an_opaque_piece_percent": 40, "daylight_through_a_10_nm_film_percent": 33, "width_of_hyperbolic_range_eV": 0.0, "absorption_of_a_small_sphere_in_water_um2_per_um3": {"400 to 700 nm": 23, "700 to 1350 nm": 6.6}, "mean_interband_ε2_from_800_to_2500_nm": 34}, "ground_state": {"method": "r²SCAN", "program": "dft", "energy_above_hull_meV_per_atom": 91, "magnetic_order": "none"}, "notes_on_the_results": {"notes": ["The free electrons' plasma energy is 4.58 eV (5.2 across c and 2.8 along c). The plasmon is given for light polarised across c, where the crystal conducts best. That polarisation's ε₁ first rises through zero at 3.14 eV, but with an ε₂ of 7.9 that is too damped to count as a plasmon. The lowest zero that is sharp, or has little loss, is the plasmon at 13.03 eV.", "For light polarised across c, the ε₂ of the transitions between bands is already over 1 at 0.3 eV, the lowest energy that is looked at, so no onset is given. A clear window, in which it stays under 1 just above the plasmon, is looked for only where the plasmon lies under 5 eV.", "At 633 nm, depending on the polarisation, it reflects 56% across c and 47% along c, a contrast of 10 points by the unrounded values.", "The absorption of a small sphere of it in water has no strong, clear peak between 0.5 and 5 eV, but rises to 59 μm² per μm³ by 5 eV. The sphere's plasmon needs ε₁ near −3.5 and a small ε₂.", "From 2.02 eV to 2.75 eV, ε₁ is negative for one polarisation and positive for another, and that is the widest of several such stretches. But to count as hyperbolic it has to be larger in size than ε₂ in both, and no such range is 0.05 eV wide. Within that stretch it comes nearest at 2.40 eV, where ε is −4.8 + 10i across c and 1.5 + 13i along c."]}, "run_times": {"this_property": ["r²SCAN single point with independent-particle optics (10 atoms, 294 k-points, 147-point k-mesh for the optics, 187 bands, k·p interpolation between the k-points): 84 s on 4 vCPUs (AMD EPYC)."]}}